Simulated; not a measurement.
{"formula": "Ti5Te4", "space_group": "I4/m", "property": "orbital make-up of the electronic states", "method": {"name": "r²SCAN, with Löwdin's projections of the states", "program": "our DFT code", "known_error": "In our tests on 61 crystals, our DFT code and VASP agreed within 0.05 eV on a centre and 1 point on a share nine times in ten, but another choice of orbitals often changes a share by 10 to 60% of itself, and typically moves a centre by 0.1 eV, or by 0.3 for an early metal's d and 0.7 for a metal's p."}, "notes": ["Our DFT code projects the states on free atoms' orbitals, made orthogonal by Löwdin's method, and our own script averages over energy, so counts and shares are approximate.", "A shell's centre is the mean energy of the middle 80% of its filled states, over all its element's atoms, and its marks are the means around their 10% and 90% points. Its count includes its share of the bonds, so a formally empty shell has one too.", "Energies are from the Fermi level, and states are counted down to −17 eV. A shell may have gaps between its marks, so its centre is a mean and needn't be a level. Weight in a distant band can pull a mark far out, and the centre too.", "Densities of states are of both spins, and are converged to about 5%, except beside narrow peaks and in dips. Those at the Fermi level are averaged over about 0.1 eV, so beside a steep edge they take in its tail.", "The rest of the states lies in shells that aren't named, such as most elements' outer s, or in no orbital, as between the atoms. Most metals' empty p shells aren't projected on, so their neighbours' counts and shares take in part of that weight.", "These states are calculated without spin–orbit coupling, which would split Te 5p."], "caution": "The crystal's structure or ground state is in some doubt; see the notes after the results.", "values": {"filled_shells": {"Ti 3d": {"electrons_per_atom": 3.0, "centre_eV": -1.5, "lower_mark_eV": -4.6, "upper_mark_eV": -0.3}, "Te 5s": {"electrons_per_atom": 1.7, "centre_eV": -12.13, "lower_mark_eV": -12.7, "upper_mark_eV": -10.0}, "Te 5p": {"electrons_per_atom": 4.5, "centre_eV": -3.83, "lower_mark_eV": -5.5, "upper_mark_eV": -2.2}}, "states_at_the_fermi_level_per_eV_per_atom": 0.52, "mean_states_per_eV_per_atom_in_ranges_from_the_fermi_level": {"−1.5 to 0 eV": 0.81, "−0.3 to 0 eV": 0.73, "0 to 0.3 eV": 0.37, "0 to 1.5 eV": 0.75}, "shares_at_the_fermi_level_percent": {"Ti 3d": 85, "Te 5p": 11, "the rest": 4}, "states_at_the_fermi_level_per_eV_per_atom_of_its_element": {"Ti 3d": 0.78, "Te 5s": 0.005, "Te 5p": 0.12}}, "structure": {"cell": {"a": 10.304, "c": 3.928}, "sites": [["Ti", "2a", 0, 0, 0], ["Ti", "8h", 0.3184, 0.3927, 0], ["Te", "8h", 0.0684, 0.2723, 0]], "relaxed_in": "r²SCAN", "starting_structure": "a measured one from the Crystallography Open Database"}, "ground_state": {"method": "r²SCAN", "program": "our DFT code", "energy_above_hull_meV_per_atom": 0, "magnetic_order": "antiferromagnetic"}, "notes_on_the_results": {"notes": ["Within 1.5 eV of the Fermi level the density of states, per eV and atom and averaged over about 0.1 eV, is highest (1.83) at the upper end of that range. Within 1.5 eV of the Fermi level it is lowest (0.16) at +0.30 eV.", "The remaining notes are on the crystal's structure and ground state.", "Its volume ends 7% larger than in the measured structure from which it began, which is beyond the usual error.", "Only some starts reach its moments, and DFT often gives such a metal moments that the real one lacks, so this one's may not be real.", "In its magnetic order, a distortion strains the crystal by up to 1.6% and shifts atoms by up to 0.07 Å, which is averaged out in the structure that is given."]}, "run_times": {"this_property": ["Our DFT code, r²SCAN single point with density of states (18 atoms, 5×5×5 k-mesh, 9×9×9 k-mesh for the density of states, spin-polarised): 4.0 min on 16 vCPUs (Intel Xeon)."]}}